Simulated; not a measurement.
{"formula": "TaCoRuPt", "space_group": "Pmmm", "property": "Bader charges", "method": {"name": "r²SCAN, with Bader's analysis of the density", "program": "our DFT code", "known_error": "In our tests on over 100 crystals, our DFT code's and VASP's mean charges of an element differed by 0.01 e in the median, and by about 0.3 e at most, in perchlorates, where our DFT code's match a calculation with all the electrons."}, "notes": ["A Bader charge is not an oxidation state: in a salt it's usually smaller, and in an alloy it also counts how the atoms share the space.", "Our own script averages the atoms' charges, and gives any maximum of the density on a bond between two like atoms of a non-metal or metalloid to those atoms.", "Electrons between the atoms, as in an electride, count as an atom's unless the density has a maximum there.", "The values leave out spin–orbit coupling.", "The remaining notes are on the crystal's structure and ground state.", "r²SCAN puts the magnetic metals Cr, Fe and Co too low in energy beside many of their compounds, so one that has been made can seem unstable, most of all where that element is among its competing phases.", "r²SCAN can give a metal moments that are too large, or that the real one lacks, and can choose the wrong order."], "structure": {"cell": {"a": 3.837, "b": 3.735, "c": 3.961}, "sites": [["Ta", "1a", 0, 0, 0], ["Co", "1d", 0.5, 0, 0.5], ["Ru", "1f", 0.5, 0.5, 0], ["Pt", "1g", 0, 0.5, 0.5]], "relaxed_in": "r²SCAN", "starting_structure": "a calculated one from the Alexandria database"}, "values": {"mean_charges_e": {"Ta": 1.54, "Co": 0.09, "Ru": -0.46, "Pt": -1.16}, "mean_basin_volumes_Å3": {"Ta": 12.2, "Co": 11.1, "Ru": 15.4, "Pt": 18.0}}, "ground_state": {"method": "r²SCAN", "program": "our DFT code", "energy_above_hull_meV_per_atom": 8, "magnetic_order": "antiferromagnetic"}, "run_times": {"this_property": ["Our DFT code, r²SCAN single point with Bader charges (8 atoms, 1,872 k-points, spin-polarised): 89 s on 16 vCPUs (AMD EPYC)."]}}